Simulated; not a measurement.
{"material": "Al0.75Sc0.25N with La on 16.7% of the cation sites, as a (0001) film at -2% biaxial strain", "series": ["Wurtzites with 8 La on cation sites, in a cell of 48 formula units, as a film at -2% strain: the host changes", "Al0.75Sc0.25N with 8 X on cation sites, in a cell of 48 formula units, as a film at -2% strain: the element X changes", "Al0.75Sc0.25N with n La on cation sites, in a cell of 48 formula units, as a film at -2% strain: the number n changes", "Al0.75Sc0.25N with 8 La on cation sites, in a cell of 48 formula units, as a film: the strain changes"], "method": "Plane-wave PAW DFT in our DFT code, with static nuclei, in a neutral periodic cell of 48 formula units, Al28Sc12La8N48. Structures were searched with the learned potential PET-MAD, which also proposed the steps, and relaxed on r²SCAN+rVV10's forces at the k-point (¼, ¼, ¼). Values in r²SCAN, PBEsol and LDA are each relaxed again in that functional, on its own lattice, and HSE06's are single points on the r²SCAN+rVV10 structures. Energies, gaps and charges are taken on four k-points that include Γ, after a search for lower electronic states, which also tries spin in the main method, and in the others if the gap is narrow. A gap is between the last filled and the first empty level there, a defect's included. The smooth cutoff is centred at 570 eV, or 510 eV in HSE06. The film is a bulk cell with no surfaces, whose plane is held at this strain from the same composition's stress-free wurtzite phase (positive is tensile). Its height is free. The cations are in one fixed quasi-random arrangement. Coordinations are Hoppe's effective ones, with their weighted bond lengths. The dopants' and vacancies' sites aren't searched again in the reversed state, so it can differ in energy. Uniform reversal is a climbing elastic band on which the columns of atoms along c are held in step. The atoms are otherwise free. A barrier is its top over the starting state. That top wasn't tested for a second unstable direction, so a lower way may lie beside it. The polarisation is half the charge that a reversal moves along c, by Berry phases. Those phases, and the images' and the reversed state's energies, are at (¼, ¼, ¼). The steepest slope is the field along c at which the band's own path would run downhill throughout. Nothing is relaxed in a field, so it only estimates the intrinsic coercive field. Real films switch by nuclei and moving walls, at lower fields. The free path holds no atoms, and its barrier depends on the cell's size. It was searched with PET-MAD, on which its way between the saddles rests. The other methods have only the saddle that is highest in the main one.", "known_errors": ["The checks against measurements give mean differences, for r²SCAN+rVV10 unless another method is named. Our marks were set beforehand. A value's is in brackets, and changes between compositions or stresses have to be within 50% of their size, with 80% going the right way.", "The polarisation, against the remanent one of AlScN, AlBN, AlYN, AlGdN, GaScN and ZnMgO films: 7% off on 15 values (mark 10%); the changes are 37% off; 6 of 6 go the right way. This met our marks.", "The steepest slope of a uniform reversal's energy against its polarisation, in stress-free cells, against alloy films' coercive fields: 4.0 times as large on 9 values (mark 50%). This missed our marks. In clamped AlScN it's 6 times. Films switch by nuclei and moving walls.", "That slope's relative changes, against those of coercive fields: the changes are 39% off; 12 of 14 go the right way. This met our marks.", "Barriers have no measured values. Other dopants weren't checked, nor the effects of vacancies.", "VASP's r²SCAN+rVV10 differs by 1% on 6 barriers (of 228 meV per formula unit on average).", "In undoped crystals, on 24 barriers (of 409 meV per formula unit on average), the differences from the RPA are 3% for r²SCAN+rVV10, 4% for r²SCAN, 8% for PBEsol, 4% for LDA and 2% for HSE06.", "The free path is searched twice, the second time harder, and the lower sound one is kept. ", "Our DFT code warns that the Berry phases' mesh is coarse, but 2×2×4 k-points changed 7 polarisations by 0.2% at most.", "Another quasi-random arrangement of the dopants changed 12 uniform barriers by 4% on average, and 19 meV per formula unit at most."], "doubts": ["Some of these results are doubtful; see the notes after them."], "starting_state": {"r²SCAN+rVV10": {"a_A": 3.296, "c_A": 5.314, "c_over_a": 1.612, "mean_u": 0.3838, "least_and_most_buckling_of_a_column_A": [0.27, 0.81], "volume_per_cation_site_A3": 25.0, "by_element": {"Al": {"coordination": 3.9, "bond_A": 1.91, "bader_charge_e": 2.48}, "La": {"coordination": 4.0, "bond_A": 2.332, "bader_charge_e": 1.78}, "Sc": {"coordination": 4.0, "bond_A": 2.094, "bader_charge_e": 1.87}, "N": {"coordination": 3.4, "bond_A": 1.957, "bader_charge_e": -2.21}}, "mean_stress_in_the_plane_GPa": -4.8}, "gap_eV": {"r²SCAN+rVV10": 2.51, "HSE06": 3.29}}, "uniform_reversal": {"by the layered hexagonal structure": {"motion": "Each buckled layer flattens, and buckles the other way.", "barrier_meV_per_formula_unit": {"r²SCAN+rVV10": 389.6, "r²SCAN": 377.8, "PBEsol": 363.7, "LDA": 373.8, "HSE06": 385.6}, "polarisation_uC_per_cm2": {"r²SCAN+rVV10": 114.8, "r²SCAN": 114.4, "PBEsol": 113.7, "LDA": 115.4}, "steepest_slope_as_a_field_there_and_back_MV_per_cm": {"r²SCAN+rVV10": [36.5, 40.3], "r²SCAN": [39.5, 41.1], "PBEsol": [32.6, 37.4], "LDA": [34.0, 39.2]}, "reversed_state's_energy_meV_per_formula_unit": {"r²SCAN+rVV10": -7.4, "r²SCAN": -7.7, "PBEsol": -6.3, "LDA": -6.4}, "r²SCAN+rVV10": {"anions'_mean_travel_against_the_cations_A": 1.231, "effective_charge_of_an_anion_over_that_travel_e": -2.91, "images": {"charge_switched_uC_per_cm2": [0.0, 0.5, 3.9, 23.0, 54.9, 90.0, 122.7, 148.7, 177.0, 203.7, 222.3, 228.4, 229.6], "energy_meV_per_formula_unit": [0.0, 3.5, 23.2, 120.3, 272.5, 364.4, 389.4, 365.9, 279.9, 143.8, 39.9, 0.8, -7.4], "largest_force_left_eV_per_A": 0.06}}, "top": {"r²SCAN+rVV10": {"a_A": 3.296, "c_A": 5.326, "c_over_a": 1.616, "mean_u": 0.5083, "least_and_most_buckling_of_a_column_A": [-0.07, 0.06], "volume_per_cation_site_A3": 25.06, "by_element": {"Al": {"coordination": 3.4, "bond_A": 1.844, "bader_charge_e": 2.48}, "La": {"coordination": 3.6, "bond_A": 2.314, "bader_charge_e": 1.8}, "Sc": {"coordination": 3.9, "bond_A": 2.058, "bader_charge_e": 1.85}, "N": {"coordination": 2.9, "bond_A": 1.892, "bader_charge_e": -2.21}}, "mean_stress_in_the_plane_GPa": -15.1}, "gap_eV": {"r²SCAN+rVV10": 2.02, "HSE06": 2.8}}}}, "lowest_free_path_found": {"search": "PET-MAD relaxed 10 paths, towards 1 reversed state. The one that was kept, by its r²SCAN+rVV10 top, began as the route by the layered hexagonal structure, taken by single columns. It has 8 high summits in PET-MAD, of which r²SCAN+rVV10 refined 1.", "barrier_meV_per_formula_unit": {"r²SCAN+rVV10": 25.1, "r²SCAN": 20.6, "PBEsol": 26.6, "LDA": 28.9, "HSE06": 19.7}, "PET-MAD": {"deepest_well_on_the_way_under_both_polar_states_meV_per_formula_unit": 28}, "r²SCAN+rVV10": {"barrier_eV_per_cell": 1.2, "barrier_over_the_lowest_uniform_one": 0.06, "columns_at_the_top": {"under a fifth of the way": 3, "on their way": 1, "over four fifths of the way": 20}}, "top": {"r²SCAN+rVV10": {"a_A": 3.296, "c_A": 5.397, "c_over_a": 1.637, "mean_u": 0.5878, "least_and_most_buckling_of_a_column_A": [-0.87, 0.8], "volume_per_cation_site_A3": 25.39, "by_element": {"Al": {"coordination": 3.9, "bond_A": 1.896, "bader_charge_e": 2.48}, "La": {"coordination": 3.9, "bond_A": 2.34, "bader_charge_e": 1.81}, "Sc": {"coordination": 4.0, "bond_A": 2.091, "bader_charge_e": 1.87}, "N": {"coordination": 3.3, "bond_A": 1.945, "bader_charge_e": -2.22}}, "mean_stress_in_the_plane_GPa": -5.6}, "gap_eV": {"r²SCAN+rVV10": 2.57, "HSE06": 3.35}}}, "changes": {"from": "Al0.75Sc0.25N with La on 16.7% of the cation sites, as a (0001) film at 0% biaxial strain", "the barrier to uniform reversal by the layered hexagonal structure, in meV per formula unit": {"r²SCAN+rVV10": 82.5, "r²SCAN": 70.8, "PBEsol": 93.7, "LDA": 99.7, "HSE06": 78.9, "methods_agree_on_the_sign": "yes"}, "the barrier on the lowest free path found, in meV per formula unit": {"r²SCAN+rVV10": -2.2, "r²SCAN": -2.6, "PBEsol": -3.7, "LDA": -2.6, "HSE06": -3.0, "methods_agree_on_the_sign": "yes"}, "the polarisation that reverses by the layered hexagonal structure, in μC/cm²": {"r²SCAN+rVV10": 10.7, "r²SCAN": 10.4, "PBEsol": 11.3, "LDA": 11.7, "methods_agree_on_the_sign": "yes"}}, "r²SCAN+rVV10_structure_at_the_top_by_the_layered_hexagonal_structure": {"cell_A": [[9.889, 0.0, 0.0], [0.0, 11.419, 0.0], [0.0, 0.0, 10.653]], "fractional_positions": {"Al": "0.9939 0.0006 0.0274; 0.1543 0.2567 0.9687; 0.0144 0.1624 0.2163; 0.1921 0.4054 0.2115; 0.0051 0.9959 0.4159; 0.0009 0.1373 0.7218; 0.0197 0.4944 0.0171; 0.1746 0.9281 0.1767; 0.0212 0.5068 0.4300; 0.1449 0.7701 0.4575; 0.9821 0.6832 0.7321; 0.1568 0.9165 0.7748; 0.3381 0.1689 0.2008; 0.5019 0.4001 0.2443; 0.5188 0.2404 0.4582; 0.3475 0.5049 0.9847; 0.4826 0.7518 0.0147; 0.4949 0.9315 0.1802; 0.4837 0.7552 0.4012; 0.4925 0.9234 0.7826; 0.8578 0.2407 0.0236; 0.6637 0.1667 0.1732; 0.8410 0.2534 0.4006; 0.6776 0.1567 0.7921; 0.8208 0.7523 0.9789; 0.8136 0.9231 0.2185; 0.6647 0.4784 0.4373; 0.8378 0.9236 0.7420", "La": "0.1834 0.2371 0.4750; 0.1772 0.4441 0.7401; 0.9742 0.6878 0.2278; 0.6854 0.0319 0.5078; 0.8594 0.3746 0.6687; 0.7126 0.4957 0.9237; 0.7849 0.7414 0.4916; 0.6140 0.6608 0.7245", "Sc": "0.1500 0.7427 0.9735; 0.3207 0.0130 0.9711; 0.5001 0.2664 0.9774; 0.3531 0.9683 0.4957; 0.3393 0.1683 0.7464; 0.5097 0.3959 0.6534; 0.3100 0.6694 0.2194; 0.3498 0.5211 0.4402; 0.3033 0.6932 0.6772; 0.6778 0.9887 0.9820; 0.8481 0.4153 0.2228; 0.6358 0.6536 0.2049", "N": "0.0054 0.9956 0.2177; 0.1813 0.2463 0.2299; 0.9801 0.1548 0.4256; 0.1732 0.4370 0.4795; 0.0019 0.9851 0.7353; 0.1427 0.2369 0.7209; 0.0164 0.1604 0.0257; 0.1848 0.4203 0.9813; 0.0395 0.4901 0.2082; 0.1635 0.7744 0.1747; 0.0098 0.6636 0.4718; 0.1547 0.9254 0.4785; 0.9779 0.5296 0.7495; 0.1390 0.7576 0.7672; 0.9619 0.6495 0.9991; 0.1481 0.9263 0.9838; 0.3320 0.0112 0.2024; 0.4992 0.2456 0.1849; 0.3942 0.1402 0.5080; 0.4949 0.3929 0.4363; 0.3246 0.9941 0.7713; 0.5285 0.2434 0.7582; 0.3173 0.1880 0.9509; 0.5051 0.4356 0.9719; 0.3458 0.4877 0.2385; 0.4760 0.7727 0.2080; 0.3070 0.7021 0.4238; 0.5300 0.8856 0.4823; 0.3877 0.5333 0.6960; 0.4538 0.7863 0.7199; 0.3338 0.6609 0.9852; 0.4913 0.9124 0.9925; 0.6550 0.0120 0.2126; 0.8350 0.2338 0.2108; 0.6912 0.2301 0.4846; 0.8601 0.4219 0.4143; 0.6661 0.9897 0.7819; 0.8347 0.1871 0.7248; 0.6912 0.1721 0.9892; 0.8898 0.3875 0.9760; 0.6630 0.4750 0.2294; 0.7735 0.7693 0.2420; 0.5915 0.6290 0.4250; 0.8528 0.9180 0.4415; 0.6760 0.4855 0.6318; 0.8271 0.7675 0.7395; 0.6518 0.6878 0.9929; 0.8477 0.9041 0.0309"}}, "notes_on_the_results": {"doubts": ["In PET-MAD the free path passes through a structure 28 meV per formula unit below both polar states. The barrier that is given counts from the start, and the climb out of that structure is larger."]}, "run_times": ["one route's r²SCAN+rVV10 relaxations and elastic bands in our DFT code, with starts and steps from PET-MAD (96 atoms): 1,482 s on 8 vCPUs (Intel Xeon).", "a search for paths with PET-MAD, and its r²SCAN+rVV10 saddles in our DFT code, 2 runs (96 atoms): 1,633 to 6,619 s each on 16 vCPUs (Intel Xeon).", "r²SCAN+rVV10 single points in our DFT code, with a search for lower electronic states and Bader charges (96 atoms): 1,577 s on 8 vCPUs (Intel Xeon).", "the phases, bands and saddle relaxed again in r²SCAN, in our DFT code, with steps from PET-MAD (96 atoms): 2,536 s on 8 vCPUs (Intel Xeon).", "r²SCAN single points in our DFT code, with a search for lower electronic states (96 atoms): 536 s on 8 vCPUs (Intel Xeon).", "the phases, bands and saddle relaxed again in PBEsol, in our DFT code, with steps from PET-MAD (96 atoms): 832 s on 8 vCPUs (Intel Xeon).", "PBEsol single points in our DFT code, with a search for lower electronic states (96 atoms): 180 s on 8 vCPUs (Intel Xeon).", "the phases, bands and saddle relaxed again in LDA, in our DFT code, with steps from PET-MAD (96 atoms): 1,720 s on 8 vCPUs (Intel Xeon).", "LDA single points in our DFT code, with a search for lower electronic states (96 atoms): 94 s on 8 vCPUs (Intel Xeon).", "HSE06 single points in our DFT code, with a search for lower electronic states (96 atoms): 31 s on one H100.", "r²SCAN+rVV10 single points in our DFT code, with a search for lower electronic states and Berry phases (96 atoms): 957 s on 8 vCPUs (Intel Xeon).", "r²SCAN single points in our DFT code, with a search for lower electronic states and Berry phases (96 atoms): 460 s on 8 vCPUs (AMD EPYC).", "PBEsol single points in our DFT code, with a search for lower electronic states and Berry phases (96 atoms): 133 s on 8 vCPUs (AMD EPYC).", "LDA single points in our DFT code, with a search for lower electronic states and Berry phases (96 atoms): 316 s on 8 vCPUs (Intel Xeon)."]}